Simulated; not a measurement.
{"formula": "LiTa2Ru3", "space_group": "P4/mmm", "property": "optical response and colour of a metal", "method": {"name": "r²SCAN", "program": "dft", "known_error": "In our tests on 21 metals, its reflectance near 633 nm missed the measured one by 4 percentage points in the median, but by 19 to 28 in copper, TiN and AuAl₂, and in an earlier test by 38 in VN."}, "notes": ["The spectrum is that of independent particles, without local fields or spin–orbit coupling. The free electrons' damping isn't calculated, but taken as 0.1 eV. The transitions between bands are smeared by 0.1 eV, and their lifetimes, which would smooth peaks and dips, are left out.", "A reflectance is a flat surface's at normal incidence, and the colour is that of its mirror reflection in daylight. They and ε are means over polarisations. The film is free-standing and has that mean ε, and the sunlight is AM1.5G. The sphere is far smaller than the wavelength, and a value for a range is a mean over photon energy.", "The lowest plasmon is taken as the first energy at which ε₁ rises through zero with an ε₂ under 2, or under 5 if that zero is sharp. The strongest peak of energy loss can lie far higher. Over 8 eV ε₁ often grazes zero, so the plasmon can be many eV wide, and another zero could have counted. Its energy hasn't been tested against measurement."], "structure": {"cell": {"a": 3.13, "c": 8.982}, "sites": [["Li", "1a", 0, 0, 0], ["Ta", "2g", 0, 0, 0.3148], ["Ru", "1d", 0.5, 0.5, 0.5], ["Ru", "2h", 0.5, 0.5, 0.1589]], "relaxed_in": "r²SCAN", "starting_structure": "a guess, made by putting other elements into another crystal's structure, and relaxing or resizing it with learned potentials"}, "values": {"unscreened_plasma_energy_of_free_electrons_eV": 4.81, "least_unscreened_plasma_energy_over_polarisations_eV": 4.3, "polarisation_of_plasmon_and_onset": "across c", "lowest_plasmon_eV": 12.26, "interband_onset_eV": null, "reflectance_percent": {"450 nm": 54, "550 nm": 56, "633 nm": 55, "650 nm": 54}, "permittivity_at_633_nm": {"ε1": 15, "ε2": 29}, "interband_ε2": {"0.5 eV": 26, "0.75 eV": 17, "1 eV": 18, "1.25 eV": 25, "1.5 eV": 31, "2 eV": 31, "3 eV": 24, "5 eV": 14}, "colour_CIELAB": {"L*": 79, "a*": 0, "b*": 1, "C*": 1}, "sunlight_absorbed_by_an_opaque_piece_percent": 44, "daylight_through_a_10_nm_film_percent": 15, "width_of_hyperbolic_range_eV": 0.0, "absorption_of_a_small_sphere_in_water_um2_per_um3": {"400 to 700 nm": 8.6, "700 to 1350 nm": 3.7}, "mean_interband_ε2_from_800_to_2500_nm": 23}, "ground_state": {"method": "r²SCAN", "program": "dft", "energy_above_hull_meV_per_atom": 0, "magnetic_order": "none"}, "notes_on_the_results": {"notes": ["The free electrons' plasma energy is 4.81 eV (5.0 across c and 4.3 along c). The plasmon is given for light polarised across c, where the crystal conducts best. That polarisation's ε₁ first rises through zero at 0.89 eV, but with an ε₂ of 17 that is too damped to count as a plasmon. The lowest zero that is sharp, or has little loss, is the plasmon at 12.26 eV.", "Up to 8 eV, the mean ε₂ of the transitions between bands has local peaks of 31 at 1.5 eV and 31 at 2.1 eV. For light polarised across c, the ε₂ of the transitions between bands is already over 1 at 0.3 eV, the lowest energy that is looked at, so no onset is given. A clear window, in which it stays under 1 just above the plasmon, is looked for only where the plasmon lies under 5 eV.", "At 633 nm, depending on the polarisation, it reflects 57% across c and 51% along c, a contrast of 6 points.", "Between 0.5 and 5 eV, a small sphere of it in water absorbs with its most prominent peak at 0.88 eV, where its cross-section for each volume is 4.5 μm² per μm³ and ε is −0.94 + 17i for the polarisation that absorbs most. By 5 eV that cross-section has risen further, to 38. The sphere's plasmon needs ε₁ near −3.5 and a small ε₂.", "From 3.44 eV to 3.85 eV, ε₁ is negative for one polarisation and positive for another, and that is the widest of several such stretches. But to count as hyperbolic it has to be larger in size than ε₂ in both, and no such range is 0.05 eV wide. Within that stretch it comes nearest at 3.69 eV, where ε is −2.7 + 21i across c and 3.4 + 25i along c."]}, "run_times": {"this_property": ["r²SCAN single point with independent-particle optics (6 atoms, 726 k-points, 363-point k-mesh for the optics, 92 bands, k·p interpolation between the k-points): 50 s on 4 vCPUs (Intel Xeon)."]}}